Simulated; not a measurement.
{"step": "SiH2I2* → SiHI2* + H*", "face": "NbSi₂(10-12)", "about": "Part of a network of reactions for the thermal atomic layer deposition of NbSi2 on itself. The slab was cut from the crystal at rev-vdW-DF2's lattice (a = 4.810, c = 6.607 Å), and is 7.6 Å thick, with its lowest 52% of atoms held and Si outermost. In rev-vdW-DF2 it had the lowest surface energy, by only 1 to 3%, of 24 endings of 6 low-index faces that aren't polar, each in its smallest cell, at chemical potentials midway between those of the film's equilibria with its two neighbouring solids. In rev-vdW-DF2's tests of this slab with Cl, CO and an adatom, a finer k-mesh than the energies' moved an energy of adsorption by up to 0.006 eV (0.5%), a wider cell (where the site was the same) by 0.01 eV (1.0%), and more held layers by 0.03 eV (2.5%), where the percentages are of those energies' mean size.", "method": "Plane-wave PAW DFT in our DFT code. rev-vdW-DF2 made the structures and vibrations, from starts that learned potentials proposed, and r²SCAN+rVV10, optB88-vdW and RPBE are single points on those structures. optB88-vdW is close kin to rev-vdW-DF2, so their agreement shows little. RPBE has no dispersion, so it binds large fragments too weakly, to the slab and to each other. A star marks what is adsorbed. Energies are electronic, with no zero-point energy unless they say so. PET-MAD ran with D3 dispersion. The slab is Nb27Si60, with its lowest 45 atoms held, in a cell of 1.53 nm² by 25 Å, with a dipole correction. Its k-mesh is 2×2 shifted for structures and 3×3 shifted for energies, which are extrapolated from a Gaussian smearing of 0.2 eV. Each energy had a search for lower electronic states. rev-vdW-DF2's also tested for a magnet, and the other methods have spin only where it found one. In a bond or a structure the slab's atoms are marked (s) and the layer's (l), and z is from the slab's highest atom under the layer alone. Atoms count as bonded within 1.22 times the sum of their covalent radii plus 0.1 Å, and hollows of different stacking aren't told apart. Wavenumbers are with the slab held still, so by the reduced mass the stretch of a bond to one of its atoms is too low, by up to about half where that atom is much the lighter. The layer is held still too, so the stretch of a heavy atom's bond to one of its light atoms can be several times too low. The layer's copies are spectators, and whatever the equation names is added to them. Every structure has that same count, which stay whole on the slab but are arranged anew, and its energy is taken against the layer alone, as its own search arranged it, which needn't be the lowest way. What is added can squeeze the spectators into the rest of a small cell, which can cost more than on a wide face at this coverage. Only a metal atom that is added, bare or in a complex, may bond to spectators, and not if one of its ligands is their like. Any other bond to one counts as another species, and so as another step. Whether such a layer would form, or last at a process's temperature, isn't tested here. Each reactant and product is at its lowest found, in a cell of its own with the whole layer. But SiH2I2* was sought by landing the free molecule, so a lower form may lie behind a barrier. A path may pass through such a form, and the values still count from the given one.", "the_layer_alone_in_rev-vdW-DF2": {"copies_by_their_bonds": {"F to 1 Si": 13, "F to 1 Nb and 1 Si": 10, "F to 2 Nb and 1 Si": 2}, "copies_under_a_slab_atom": 3, "it_rebuilds_the_face": "It moves atoms of the slab by up to about 1.6 Å."}, "search": "The learned potential PET-MAD began 18 scans and 40 guesses with the bonds half made, tried tops in 112 further arrangements of the spectators, and refined the lowest. DFT tried 1 of its lowest paths, and a lower one may exist. Moves between sites, of the spectators too, are taken to be faster than the step.", "known_errors": ["Against 15 barriers of small molecules on Ru, Rh, Ir and NiAl, derived from measurements (three are those of functionals that match molecular beams, one of them RPBE), the mean absolute error was 0.41 eV (46% of the mean size) in rev-vdW-DF2, 0.50 (55%) in r²SCAN+rVV10, 0.35 (39%) in optB88-vdW and 0.16 (18%) in RPBE. On average rev-vdW-DF2 put the 7 from the gas 0.56 eV (77%) too low, the 5 splittings on the surface 0.29 eV (31%) too low and the 3 recombinations 0.28 eV (22%) too high. In rev-vdW-DF2, 29 differences between them of over 0.2 eV (0.87 on average) were 58% off, and 86% had the right sign. So rev-vdW-DF2 missed our pass mark (0.2 eV and 25%, with differences under 50% off and 85% right in sign). RPBE met it. Trends between faces are barely tested. No measured case had a halogen, a precursor or a large ligand, or was on Mo or a silicide.", "That check is of clean faces. Among spectators only two values were checked, water's binding among O on Ru and CO's barrier to burning among O on Rh (with 0.44 of a layer, against the measured 0.5), and the mean absolute error was 0.18 eV (20% of the mean size) in rev-vdW-DF2, 0.33 (37%) in r²SCAN+rVV10, 0.18 (21%) in optB88-vdW and 0.27 (30%) in RPBE. These are too few for a pass.", "A lower arrangement may exist. A fragment that is no step's reactant has seldom had such a start.", "Of 161 random states and tops on covered faces, a search twice as long from another seed found one lower by over 0.1 eV for 29 (18%), by 1.12 eV at most, and only a higher one for 25. It found one for 1 of the 2 that had none.", "In 14 random cases with no spin in the narrower cells, VASP's r²SCAN+rVV10 gave the saddles' heights over their two ends within 0.008 eV of this program's on average (1.0% of their mean size), and 0.04 eV at worst."], "outcome": "On the lowest proposed path DFT couldn't converge this step's saddle, so the barrier is only an estimate, which may be too high or too low. The top is no stationary point: DFT relaxed it with its reacting coordinates held where PET-MAD's path was highest, and with springs on any other bond within the adsorbate that was about to part. ", "reaction_energy_eV": {"covered": {"rev-vdW-DF2": -0.63, "r²SCAN+rVV10": -0.77, "optB88-vdW": -0.56, "RPBE": -0.17, "range": "0.60 eV, 113% of their mean size (0.21 eV without RPBE)", "signs": "agree"}, "clean": {"rev-vdW-DF2": -0.19, "r²SCAN+rVV10": -0.16, "optB88-vdW": -0.18, "RPBE": -0.23}}, "in_rev-vdW-DF2": {"apart": {"SiH2I2*": "it lies clear of the slab", "H*": "H to 2 Nb", "SiHI2*": "Si to 1 Si"}, "at_the_top": {"bonds_to_the_slab_Å": {"Si2–Si(s)": [2.87], "H3–Si(s)": [1.51]}, "own_bonds_Å": {"I1–Si2": 2.43, "Si2–H4": 1.49, "Si2–I5": 2.4}, "bader_charge_e": -0.11, "bader_charges_e": {"I1": -0.4, "Si2": 1.75, "H3": -0.56, "H4": -0.55, "I5": -0.35}, "work_function_eV": {"the_layer_alone": 6.32, "with_it": 5.45}, "wavenumbers_cm-1": "359i 14 26 31 44 53 95 129 325 412 541 683 743 1975 2142", "to_the_nearest_spectators_Å": ["H3–F(l) 2.51", "H3–F(l) 2.55", "H3–F(l) 2.79"]}}, "notes": ["On the clean face's lowest proposed path DFT found no saddle, as it only falls towards the products, so there is no top to compare.", "SiH2I2* is bound differently on the clean face (I to 2 Nb and 1 Si; Si to 1 Si; I to 1 Nb), so the two faces' values are of unlike states.", "In RPBE the reactant lies above the free molecule at this structure, so barriers and rates from that state mean little there."], "doubts": ["Some of these results are doubtful; see the notes after them."], "notes_on_the_results": {"doubts": ["SiH2I2*, with the layer, moves an atom of the slab by about 1.56 Å, so it doesn't simply lie on the face as that was cut.", "On PET-MAD 41 of 112 starts of SiH2I2* broke up, so it may split where it reaches the slab, as most of those starts put it in a ready hole in the layer. Its state is only the lowest that stayed whole.", "In rev-vdW-DF2 3 of 5 starts of SiH2I2* on the clean face didn't stay as they were. The lowest of those became SiHI* + H* + I*, 0.62 eV below the given state, which may be short-lived.", "On PET-MAD 29 of 112 starts of SiH2I2* on the clean face broke up, so it may split as it lands. Its state is only the lowest that stayed whole.", "H*, with the layer, moves an atom of the slab by about 1.56 Å, so it doesn't simply lie on the face as that was cut.", "In rev-vdW-DF2 1 of 6 starts of H* didn't stay as they were. The lowest of those moved an atom of the surface by 2.3 Å, 0.95 eV below the given state, which may be short-lived.", "SiHI2*, with the layer, moves an atom of the slab by about 1.98 Å, so it doesn't simply lie on the face as that was cut.", "In rev-vdW-DF2 2 of 5 starts of SiHI2* on the clean face didn't stay as they were. The lowest of those became SiHI* + I*, 0.64 eV below the given state, which may be short-lived.", "The top, with the layer, moves an atom of the slab by about 1.55 Å, so it doesn't simply lie on the face as that was cut."]}, "run_times": ["a search for a fragment's layers with the learned potential PET-MAD (123 atoms): 4,929 s on 16 vCPUs (AMD EPYC).", "anneals by molecular dynamics, and relaxations with a learned potential, and not DFT (112 atoms): 161 s on one shared H100.", "relaxations with a learned potential, and not DFT (112 atoms): 2 s on one shared H100.", "rev-vdW-DF2 relaxation of a slab in our DFT code, 5 runs (112 atoms): 68 to 86 s each on 16 vCPUs (AMD EPYC).", "rev-vdW-DF2 single point on a slab in our DFT code, with a search for lower electronic states, 4 runs (112 to 117 atoms): 32 to 588 s each on 16 vCPUs (AMD EPYC, Intel Xeon).", "a search for a fragment's poses with the learned potential PET-MAD (92 atoms): 843 s on 16 vCPUs (AMD EPYC).", "a search for a step's saddles with the learned potential PET-MAD, 2 runs (92 to 117 atoms): 1,039 to 3,268 s each on 16 vCPUs (AMD EPYC).", "a search for a fragment's poses among spectators with the learned potential PET-MAD (117 atoms): 1,430 s on 16 vCPUs (AMD EPYC).", "rev-vdW-DF2 search for a saddle and its ends in our DFT code, with the learned potential PET-MAD choosing the steps (117 atoms): 1,799 s on 16 vCPUs (Intel Xeon).", "r²SCAN+rVV10 single point on a slab in our DFT code, with a search for lower electronic states, 2 runs (112 to 117 atoms): 146 to 431 s each on 16 vCPUs (AMD EPYC, Intel Xeon).", "optB88-vdW single point on a slab in our DFT code, with a search for lower electronic states, 2 runs (112 to 117 atoms): 63 to 81 s each on 16 vCPUs (AMD EPYC, Intel Xeon).", "RPBE single point on a slab in our DFT code, with a search for lower electronic states, 2 runs (112 to 117 atoms): 77 to 167 s each on 16 vCPUs (Intel Xeon).", "rev-vdW-DF2 force constants of an adsorbate by finite differences in our DFT code (117 atoms): 569 s on 16 vCPUs (AMD EPYC)."]}